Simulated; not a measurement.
{"formula": "NbS2I2", "space_group": "C2/m", "property": "spin–orbit splittings at the band edges", "method": {"name": "r²SCAN with spin–orbit coupling", "program": "dft", "known_error": "In our tests on 11 semiconductors with no atom heavier than tellurium, r²SCAN's split-off energies were typically 5% under the measured ones (in Carrier and Wei, arXiv:cond-mat/0403409), while its gaps are usually too narrow, and its spin splittings have had only one test against measurement (Sakano et al., arXiv:1205.3005)."}, "notes": ["The bands, and so the gap, were made self-consistent with spin–orbit coupling, with no atom moved.", "The crystal has an inversion, which with time reversal keeps every level twofold, so no band's spins are split.", "Coordinates of k are in the reciprocal axes of the conventional cell.", "The remaining notes are on the crystal's structure and ground state.", "The gap in r²SCAN+rVV10 is typically 20 to 30% too narrow, by our tests."], "values": {"r²SCAN_gap_without_the_coupling_eV": 1.52, "r²SCAN_gap_with_the_coupling_eV": 1.5, "valence_top_at": "near k = (0, 0.5, 0.5)", "conduction_bottom_at": "zone-boundary point k = (0, 1, 0.5)", "valence_spin_splitting_meV": 0, "valence_spin_splitting_coefficient_α_eV_Å": 0, "conduction_spin_splitting_meV": 0, "conduction_spin_splitting_coefficient_α_eV_Å": 0}, "structure": {"cell": {"a": 7.127, "b": 11.694, "c": 7.342, "beta": 108.71}, "sites": [["Nb", "4g", 0, 0.1216, 0], ["S", "4i", 0.1228, 0, 0.2932], ["S", "4i", 0.299, 0, 0.1261], ["I", "8j", 0.2422, 0.1979, 0.7618]], "relaxed_in": "r²SCAN+rVV10", "starting_structure": "a calculated one, made by putting other elements into a structure from the Materials Project or the Crystallography Open Database and relaxing it with the learned potential PET-OMat"}, "ground_state": {"method": "r²SCAN+rVV10", "program": "dft", "energy_above_hull_meV_per_atom": 0, "magnetic_order": "none"}, "notes_on_the_results": {"notes": ["Without the coupling, neither edge is a threefold level that lies clear of the other bands, so no split-off energy is given."]}, "run_times": {"this_property": ["r²SCAN single point, 2 runs (10 atoms): 16 s (32 k-points) and 31 s (160 k-points) on 4 vCPUs (Intel Xeon).", "r²SCAN single point with band energies (10 atoms, 32 k-points, bands at 80 k-points): 12 s on 16 vCPUs (Intel Xeon).", "r²SCAN single point with band energies, 2 runs (10 atoms, 32 k-points): 18 s (bands at 47 k-points) and 24 s (bands at 51 k-points) on 4 vCPUs (Intel Xeon).", "r²SCAN+SOC single point with band energies (10 atoms, 32 k-points, with a search for the band edges over many further k-points): 19 s on 16 vCPUs (Intel Xeon).", "Together these used 14 vCPU-minutes."]}}